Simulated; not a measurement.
{"formula": "PdV2S6", "space_group": "C2/m", "property": "one free layer's structure and bands, and the energy to peel it off the crystal", "method": {"name": "r²SCAN+rVV10", "program": "dft", "known_error": "In our tests its exfoliation energies lay within the wide scatter of measurements for three crystals and 35% under the one measurement for a fourth, and of gapless layers only graphene has been compared, whose work function it put 0.3 eV too low."}, "notes": ["The layer's values leave out spin–orbit coupling.", "The shortest contact between the crystal's layers is S–S.", "The layer was relaxed with about 14 Å of vacuum between its images, keeping its symmetry, and wasn't tested for distortions or unstable vibrations. Its cell is converged to about 0.3% by its stress, with any steps made between relaxations in fixed cells.", "The space group and the ground state are the bulk crystal's, as are the sizes of the errors in the later notes, though their warnings about the method hold for the layer too."], "caution": "Some of these results are doubtful; see the notes after them.", "values": {"exfoliation_energy_meV_per_Å2": 25.1, "exfoliation_energy_meV_per_atom": 77, "layer_band_gap_eV": 0.0, "layer_states_at_fermi_level_per_eV_per_atom": 0.17, "layer_band_overlap_eV": 0.46, "layer_work_function_eV": 5.81, "layer_magnetic_order": "none", "layer_thickness_between_outermost_nuclei_Å": 3.51, "layer_strain_when_freed_percent": {"least": -0.4, "greatest": -0.1}, "layer_spacing_in_the_crystal_Å": 5.76, "shortest_contact_between_layers_Å": 3.37}, "structure": {"free_layer": {"layer_group_in_its_standard_setting": "c2/m11", "cell": {"a": 3.078, "b": 9.006, "gamma": 99.84}, "columns": ["element", "x", "y", "height_Å"], "atoms": [["Pd", 0.0, 0.0, 0.0], ["V", 0.3492, 0.6985, -0.383], ["V", 0.6508, 0.3015, 0.383], ["S", 0.9136, 0.8273, -1.754], ["S", 0.1098, 0.2195, -1.272], ["S", 0.7582, 0.5165, -1.198], ["S", 0.2418, 0.4835, 1.198], ["S", 0.8902, 0.7804, 1.272], ["S", 0.0864, 0.1727, 1.754]], "relaxed_in": "r²SCAN+rVV10"}, "bulk_crystal": {"cell": {"a": 11.757, "b": 3.08, "c": 9.651, "beta": 115.24}, "sites": [["Pd", "2a", 0, 0, 0], ["V", "4i", 0.3207, 0, 0.7062], ["S", "4i", 0.0136, 0, 0.2482], ["S", "4i", 0.2179, 0, 0.1343], ["S", "4i", 0.3324, 0, 0.4561]], "relaxed_in": "r²SCAN+rVV10", "starting_structure": "a calculated one from the Alexandria database"}}, "ground_state": {"method": "r²SCAN+rVV10", "program": "dft", "energy_above_hull_meV_per_atom": 70, "magnetic_order": "none"}, "notes_on_the_results": {"notes": ["The layer's bands overlap only slightly, and the method makes gaps too narrow, so the real layer may have one."]}, "run_times": {"this_property": ["r²SCAN+rVV10 single point, 15 runs (9 atoms): from 7 s (108 k-points, cell with vacuum) to 45 s (1,296 k-points) on 16 vCPUs, summing to 5.3 min.", "r²SCAN+rVV10 relaxation in a fixed cell, 4 runs (9 atoms, 108 k-points, cell with vacuum): from 10 s to 17 s (both of those: 4 steps) on 16 vCPUs, summing to 51 s.", "r²SCAN+rVV10 single point with band energies, 3 runs (9 atoms, 108 k-points, cell with vacuum): from 10 s (bands at 35 k-points) to 14 s (bands at 45 k-points) on 16 vCPUs (AMD EPYC), summing to 37 s.", "Together these used 1.8 vCPU-hours."]}}